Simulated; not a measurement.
{"formula": "Na4CeNp3S8", "space_group": "R-3m", "property": "orbital make-up of the electronic states", "method": {"name": "r²SCAN, with Löwdin's projections of the states", "program": "our DFT code", "known_error": "In our tests on 61 crystals, our DFT code and VASP agreed within 0.05 eV on a centre and 1 point on a share nine times in ten, but another choice of orbitals often changes a share by 10 to 60% of itself, and typically moves a centre by 0.1 eV, or by 0.3 for an early metal's d and 0.7 for a metal's p."}, "notes": ["Our DFT code projects the states on free atoms' orbitals, made orthogonal by Löwdin's method, and our own script averages over energy, so counts and shares are approximate.", "A shell's centre is the mean energy of the middle 80% of its filled states, over all its element's atoms, and its marks are the means around their 10% and 90% points. Its count includes its share of the bonds, so a formally empty shell has one too.", "In reality the 5f states of Np are much changed by spin–orbit coupling and by correlation, which are left out, so their figures are only a rough guide.", "The shares of the highest filled and the lowest empty state are means over any states that are degenerate with them. Those within 0.3 eV can differ, since a flatter band nearby can outweigh that state.", "The rest of the states lies in shells that aren't named, such as most elements' outer s, or in no orbital, as between the atoms. Most metals' empty p shells aren't projected on, so their neighbours' counts and shares take in part of that weight.", "The d shells of Ce and Np are wide enough to take in part of the neighbours' states, so their weight in the filled states can be too high.", "These states are calculated without spin–orbit coupling, which would split Ce 4f, and could mix or swap the make-up of the band edges.", "The remaining notes are on the crystal's structure and ground state.", "r²SCAN leaves the 4f electron of trivalent Ce at the Fermi level, which can make an insulator a metal. A partly filled 4f shell has several states in r²SCAN, and a calculation can end in one that is up to 0.1 eV per atom above the lowest.", "A partly filled 5f shell has several states in r²SCAN, and a calculation can end in one that is up to 0.1 eV per atom above the lowest, with another gap and another ranking of the magnetic orders.", "The ground state's moments on neptunium are the spins alone, without the orbital moments that spin–orbit coupling brings. The real moments on neptunium, and their order, may be quite different, or they may vanish.", "r²SCAN puts the filled 5f levels of neptunium too high and the empty ones too low, so the real gap may be much wider than r²SCAN's.", "With spin–orbit coupling a gap in r²SCAN is usually too narrow, so it needn't be nearer the real one than the gap without.", "r²SCAN can choose the wrong magnetic order, or give one to a crystal that really has none."], "values": {"filled_shells": {"Ce 5d": {"electrons_per_atom": 1.8, "centre_eV": null, "lower_mark_eV": null, "upper_mark_eV": -2.4}, "Ce 4f": {"electrons_per_atom": 1.2, "centre_eV": -0.28, "lower_mark_eV": -2.7, "upper_mark_eV": 0.0}, "Np 6d": {"electrons_per_atom": 1.9, "centre_eV": null, "lower_mark_eV": null, "upper_mark_eV": -2.7}, "Np 5f": {"electrons_per_atom": 4.2, "centre_eV": -0.86, "lower_mark_eV": -2.4, "upper_mark_eV": -0.5}, "S 3p": {"electrons_per_atom": 4.8, "centre_eV": -3.42, "lower_mark_eV": -4.5, "upper_mark_eV": -2.6}}, "shares_within_0.3_eV_of_the_valence_band_top_percent": {"Ce 4f": 60, "Np 5f": 30, "S 3p": 7, "Np 6d": 1, "the rest": 1}, "shares_within_0.3_eV_of_the_conduction_band_bottom_percent": {"Np 6d": 49, "Ce 5d": 16, "S 3p": 9, "Np 5f": 8, "Ce 4f": 8, "the rest": 9}, "shares_of_the_highest_filled_state_percent": {"Ce 4f": 96, "Np 5f": 3, "S 3p": 1}, "shares_of_the_lowest_empty_state_percent": {"Np 6d": 65, "Ce 5d": 16, "S 3p": 9, "the rest": 10}, "other_spins_edge_below_the_valence_band_top_eV": 2.34, "other_spins_edge_above_the_conduction_band_bottom_eV": 0.52, "top_and_bottom_have_opposite_spins": false}, "structure": {"cell": {"a": 8.243, "c": 19.806}, "sites": [["Na", "3a", 0, 0, 0], ["Na", "9e", 0.5, 0, 0], ["Ce", "3b", 0, 0, 0.5], ["Np", "9d", 0.5, 0, 0.5], ["S", "6c", 0, 0, 0.2437], ["S", "18h", 0.1651, 0.8349, 0.0888]], "relaxed_in": "r²SCAN", "starting_structure": "a calculated one from the Alexandria database"}, "ground_state": {"method": "r²SCAN", "program": "our DFT code", "energy_above_hull_meV_per_atom": 0, "magnetic_order": "ferromagnetic"}, "notes_on_the_results": {"notes": ["Part of Ce 5d lies far down, among the s bands, which pull its lower mark down to −12.7 eV, and can pull its centre too, which comes out at −4.59 eV, so neither is given as a value.", "Part of Np 6d lies far down, among the s bands, which pull its lower mark down to −13.1 eV, and can pull its centre too, which comes out at −5.03 eV, so neither is given as a value.", "Energies are from the valence-band top, and states are counted down to −12 eV, or −17 for Ce 5d, Np 6d and S 3p. A shell may have gaps between its marks, so its centre is a mean and needn't be a level. Weight in a distant band can pull a mark far out, and the centre too."]}, "run_times": {"this_property": ["Our DFT code, r²SCAN single point with density of states (16 atoms, 5×5×5 k-mesh, 9×9×9 k-mesh for the density of states, spin-polarised): 7.8 min on 16 vCPUs (Intel Xeon)."]}}